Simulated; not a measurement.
{"formula": "ZrCoIrSn", "space_group": "F-43m", "property": "Mössbauer parameters", "of": {"nucleus": "119Sn"}, "method": {"name": "r²SCAN", "program": "dft", "known_error": "In our tests its isomer shifts missed 27 measured ones by 0.12 mm/s on average, and its splittings were typically a quarter off, and too large for tin(II)."}, "notes": ["The parameters are for atoms at rest. Velocities are for the γ ray of 23.87 keV.", "The hyperfine field rests on the calculated magnetic order, leaves out its orbital and dipolar parts, and isn't given as a value. At Sb in Pd₂MnSb it was 15% too large (Phys. Rev. C 13, OSTI 7362589).", "The isomer shift is against CaSnO₃ or SnO₂, from the density at the nucleus by a straight line that is fitted to the measured shifts of 27 sites. How well it ranks similar crystals hasn't been tested.", "The values leave out spin–orbit coupling.", "The remaining notes are on the crystal's structure and ground state.", "r²SCAN puts the magnetic metals Cr, Fe and Co too low in energy beside many of their compounds, so one that has been made can seem unstable, most of all where that element is among its competing phases.", "r²SCAN can give a metal moments that are too large, or that the real one lacks, and can choose the wrong order."], "structure": {"cell": {"a": 6.435}, "sites": [["Zr", "4a", 0, 0, 0], ["Co", "4c", 0.25, 0.25, 0.25], ["Ir", "4d", 0.75, 0.75, 0.75], ["Sn", "4b", 0.5, 0.5, 0.5]], "relaxed_in": "r²SCAN", "starting_structure": "a calculated one from the Open Quantum Materials Database"}, "values": {"sites": {"Sn": {"isomer_shift_mm_per_s": 1.16, "quadrupole_splitting_mm_per_s": 0, "contact_hyperfine_field_T": null}}}, "ground_state": {"method": "r²SCAN", "program": "dft", "energy_above_hull_meV_per_atom": 35, "magnetic_order": "ferromagnetic"}, "notes_on_the_results": {"notes": ["At Sn the calculation gives a contact hyperfine field of +25.8 T, counted as positive along the crystal's net spin moment.", "By Löwdin's projections, Sn's valence shell holds 1.32 s and 3.16 p electrons. These counts move charge from anions to cations, so they compare only between sites with like neighbours, and to about 0.03 electron. In a few test crystals an s electron was worth about +3.6 mm/s of shift, and a p electron −0.4."]}, "run_times": {"this_property": ["r²SCAN single point with electric field gradients (4 atoms, 8×8×8 k-mesh, spin-polarised): 24 s on 4 vCPUs (Intel Xeon).", "r²SCAN single point (4 atoms, 8×8×8 k-mesh, spin-polarised): 29 s on 4 vCPUs (Intel Xeon).", "Together these used 3.5 vCPU-minutes."]}}